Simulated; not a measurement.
{"material": "Cr(110) on Zr-ended SrZrO₃(010) (orthorhombic perovskite structure)", "family": "metal films on oxides and halides", "design": {"metal": "Cr(110)", "substrate": "SrZrO3(010):Zr"}, "interface": "Cr(110) on Zr-ended SrZrO₃(010) (orthorhombic perovskite structure)", "metal_structure": "bcc", "model": "A clean film on a clean face, at 0 K. It is strained to a common cell with at least six of its atoms to a layer, and never to a smaller one or a multiple of that, even where the two lattices match, so it usually meets the face at many different sites. The work of adhesion is the work to part them, or twice the metal's surface energy if that is less. The contact angle follows from it by the Young–Dupré equation.", "method": "r²SCAN+rVV10 with PAW at 450 eV, in our DFT code. The learned potential PET-MAD searched for the face's reconstruction and the film's placing, and DFT relaxed the lowest that it found, with the ceramic's lower half held and the film's outer layers rigid. There is no dipole correction. Each material's crystal and surface energy, and an insulator's band edges, were calculated once beforehand, and aren't among this design's timed runs.", "check_against_measurements": {"summary": "The work of adhesion was compared with published wetting, mostly read at second hand (Harding 1970, Ogino 1973, Li 1992, Gladkikh 2015, and others). Nearly all is of liquid drops, whose works were divided by 0.78, the median ratio of the liquids' measured tensions to the calculated surface energies. On 46 pairs, changes were 0.73 J/m² off, against 0.84 for predicting none, but changes of substrate alone were no better than predicting none, and Fe, Co and Ni on silica came out about 1 J/m² too low. So the least change is supported only for a change of metal. A single contact angle, fitted to all pairs, does better, at 0.60. Pairs that reacted in the laboratory were left out, though some are allowed here, such as Ti on MgO. The angle was not scored, and the height and the barrier are unchecked. Three pairs that were found later, on Y₂O₃ and BaTiO₃, were missed by 0.4 to 0.6 J/m², and leave those figures nearly as they are. Only 16 of the listed crystals were compared, so the rest are unchecked, as are films of Sb, Bi and compounds.", "properties": {"work of adhesion": {"bar": "missed, with an error in a change of 0.73 J/m² where at most 0.45 was allowed, and 73% of signs right where 80% were needed", "least_change_taken_as_resolved": "0.8 J/m²"}}, "failed": {"a work of adhesion's change between two substrates": "an error in a change of 0.68 J/m², against a bar of 0.45 and 0.60 for predicting no change"}}, "warnings": ["This face's ending names its highest atoms, or an ionic crystal's highest cation, which needn't make up its whole outer plane.", "This method makes chromium far too magnetic, with 2.4 to 2.8 μB inside test films and a lattice constant of 2.945 Å in our DFT code, and 2.7 μB and 2.950 Å for the crystal in VASP, against a measured 0.62 μB and 2.884 Å (as quoted by Harris-Lee et al. 2021, arXiv:2103.02532). Held nonmagnetic, in cells of other strains, its surface energy was a quarter higher, and its work to part about 0.1 J/m² higher on three oxides and 1.0 higher on one nitride. So its values needn't be real chromium's.", "The pair was screened for reactions by a potential with no spin, which can miss this metal's."], "work_of_adhesion_J_per_m2": 1.7, "work_to_part_J_per_m2": 1.7, "work_to_part_before_sides_relax_J_per_m2": 2.76, "work_to_part_by_PET_MAD_J_per_m2": 1.57, "given_back_as_sides_relax_J_per_m2": {"film": 0.17, "ceramic": 0.89}, "contact_angle_degrees": 117, "metal_surface_energy_J_per_m2": 3.13, "ceramic_surface_energy_mean_of_both_faces_J_per_m2": 1.45, "first_layer_above_highest_ceramic_atom_angstrom": 1.57, "first_layer_to_nearest_ceramic_atom": {"Cr–Sr": {"least_angstrom": 4.32, "mean_angstrom": 4.83, "film_atoms": 16, "film_atoms_near_the_least": 5, "near_means_within_angstrom": 0.35}, "Cr–O": {"least_angstrom": 2.01, "mean_angstrom": 2.6, "film_atoms": 16, "film_atoms_near_the_least": 9, "near_means_within_angstrom": 0.35}, "Cr–Zr": {"least_angstrom": 2.72, "mean_angstrom": 3.04, "film_atoms": 16, "film_atoms_near_the_least": 8, "near_means_within_angstrom": 0.35}}, "in_the_top_angstrom_of_a_cell_of_the_bare_face": "4 O and 2 Zr", "area_angstrom2": 100.9, "film_principal_strains": [0.0401, -0.0112], "angle_as_laid_between_film_shortest_in_plane_bond_and_face_shortest_repeat_degrees": 33.9, "k_mesh": [4, 2, 1], "electron_barrier_with_HSE06_edges_eV": 1.37, "ceramic_HSE06_gap_on_its_mesh_eV": 5.34, "barrier_range_over_the_middle_atoms_eV": 0.71, "barrier_definition": "The bulk's HSE06 conduction edge, lined up on the electrostatic potential at the slab's middle atoms, less the slab's r²SCAN+rVV10 Fermi level. The range is the span of those atoms' line-ups. That span is between single sites of a thin, relaxed slab, and isn't the mean's error. In 173 test designs the innermost atoms alone moved the mean by at most about 0.25 eV.", "bulk_HSE06_and_r2SCAN_edges_seconds_on_16_CPUs": 61, "crystals": ["SrZrO₃ is indexed in Pnma, with a = 5.824 Å, b = 8.187 Å, c = 5.776 Å, as DFT relaxed it. It started from the Crystallography Open Database's entry 1528398, which PET-MAD relaxed first."], "structure_relaxed_by_PET_MAD": {"cell_angstrom": [[0.0, 5.824, 0.0], [-17.328, 0.0, 0.0], [0.0, 0.0, 25.404]], "elements": ["Sr", "Sr", "Sr", "Sr", "Sr", "Sr", "O", "O", "O", "O", "O", "O", "O", "O", "O", "O", "O", "O", "Zr", "Zr", "Zr", "Zr", "Zr", "Zr", "O", "O", "O", "O", "O", "O", "Sr", "Sr", "Sr", "Sr", "Sr", "Sr", "O", "O", "O", "O", "O", "O", "O", "O", "O", "O", "O", "O", "Zr", "Zr", "Zr", "Zr", "Zr", "Zr", "O", "O", "O", "O", "O", "O", "Cr", "Cr", "Cr", "Cr", "Cr", "Cr", "Cr", "Cr", "Cr", "Cr", "Cr", "Cr", "Cr", "Cr", "Cr", "Cr", "Cr", "Cr", "Cr", "Cr", "Cr", "Cr", "Cr", "Cr", "Cr", "Cr", "Cr", "Cr", "Cr", "Cr", "Cr", "Cr", "Cr", "Cr", "Cr", "Cr", "Cr", "Cr", "Cr", "Cr", "Cr", "Cr", "Cr", "Cr", "Cr", "Cr", "Cr", "Cr", "Cr", "Cr", "Cr", "Cr", "Cr", "Cr", "Cr", "Cr", "Cr", "Cr", "Cr", "Cr", "Cr", "Cr", "Cr", "Cr"], "positions_angstrom": [[-8.565, 0.253, 5.641], [-2.788, 0.253, 5.641], [-14.341, 0.253, 5.641], [-11.652, 3.165, 5.641], [-5.876, 3.165, 5.641], [-0.1, 3.165, 5.641], [-8.253, 2.742, 5.5], [-2.477, 2.742, 5.5], [-14.029, 2.742, 5.5], [-6.187, 5.655, 5.5], [-0.411, 5.655, 5.5], [-11.963, 5.655, 5.5], [-9.859, 4.632, 7.201], [-4.083, 4.632, 7.201], [-15.635, 4.632, 7.201], [-10.357, 1.72, 7.201], [-4.581, 1.72, 7.201], [-16.133, 1.72, 7.201], [-8.67, 2.943, 7.485], [-2.894, 2.943, 7.485], [-14.446, 2.943, 7.485], [-11.546, 0.031, 7.485], [-5.77, 0.031, 7.485], [-17.322, 0.031, 7.485], [-7.43, 1.245, 7.846], [-1.654, 1.245, 7.846], [-13.206, 1.245, 7.846], [-7.01, 4.157, 7.846], [-1.234, 4.157, 7.846], [-12.786, 4.157, 7.846], [-8.631, 5.689, 9.497], [-2.9, 5.64, 9.609], [-14.35, 5.639, 9.674], [-5.715, 2.772, 9.6], [-0.044, 2.747, 9.507], [-11.693, 2.708, 9.625], [-9.292, 3.042, 9.609], [-3.294, 3.014, 9.59], [-14.826, 2.968, 9.645], [-11.144, 0.11, 9.668], [-5.321, 0.071, 9.57], [-16.746, 0.167, 9.575], [-7.195, 4.302, 10.921], [-1.273, 4.263, 11.131], [-12.778, 4.133, 11.48], [-7.312, 1.398, 11.017], [-1.478, 1.348, 10.943], [-13.147, 1.26, 11.525], [-11.552, 5.771, 11.727], [-5.875, 5.751, 11.591], [-17.39, 5.806, 11.535], [-8.539, 2.906, 11.532], [-2.778, 2.791, 11.629], [-14.469, 2.914, 11.713], [-10.091, 1.602, 12.274], [-4.335, 1.338, 11.91], [-16.234, 1.802, 12.424], [-9.864, 4.538, 12.477], [-4.346, 4.244, 11.924], [-15.553, 4.794, 11.92], [-15.141, 5.178, 13.832], [-10.822, 5.195, 14.194], [-6.579, 5.428, 14.243], [-19.44, 5.459, 14.106], [-15.312, 8.168, 14.173], [-10.996, 8.111, 13.908], [-6.728, 8.342, 14.101], [-19.582, 8.368, 14.269], [-17.404, 7.006, 14.07], [-13.043, 6.918, 13.95], [-8.663, 6.94, 13.981], [-4.316, 7.064, 13.872], [-17.557, 3.959, 14.068], [-13.061, 3.987, 13.982], [-8.698, 4.092, 14.102], [-4.446, 4.136, 13.852], [-17.367, 5.426, 15.904], [-13.069, 5.408, 15.859], [-8.736, 5.44, 15.927], [-4.392, 5.463, 15.886], [-17.4, 8.349, 15.928], [-13.091, 8.322, 15.866], [-8.774, 8.325, 15.899], [-4.434, 8.372, 15.894], [-15.232, 6.831, 15.893], [-10.925, 6.856, 15.852], [-6.544, 6.913, 15.929], [-19.579, 6.871, 15.929], [-15.221, 3.941, 15.853], [-10.907, 3.913, 15.904], [-6.554, 3.964, 15.923], [-19.622, 4.013, 15.949], [-15.241, 5.419, 17.822], [-10.909, 5.419, 17.822], [-6.577, 5.419, 17.822], [-19.573, 5.419, 17.822], [-15.241, 8.331, 17.822], [-10.909, 8.331, 17.822], [-6.577, 8.331, 17.822], [-19.573, 8.331, 17.822], [-17.407, 6.875, 17.822], [-13.075, 6.875, 17.822], [-8.743, 6.875, 17.822], [-4.411, 6.875, 17.822], [-17.407, 3.963, 17.822], [-13.075, 3.963, 17.822], [-8.743, 3.963, 17.822], [-4.411, 3.963, 17.822], [-17.407, 5.419, 19.904], [-13.075, 5.419, 19.904], [-8.743, 5.419, 19.904], [-4.411, 5.419, 19.904], [-17.407, 8.331, 19.904], [-13.075, 8.331, 19.904], [-8.743, 8.331, 19.904], [-4.411, 8.331, 19.904], [-15.241, 6.875, 19.904], [-10.909, 6.875, 19.904], [-6.577, 6.875, 19.904], [-19.573, 6.875, 19.904], [-15.241, 3.963, 19.904], [-10.909, 3.963, 19.904], [-6.577, 3.963, 19.904], [-19.573, 3.963, 19.904]]}, "structure_relaxed_by_DFT": {"cell_angstrom": [[0.0, 5.824, 0.0], [-17.328, 0.0, 0.0], [0.0, 0.0, 25.404]], "elements": ["Sr", "Sr", "Sr", "Sr", "Sr", "Sr", "O", "O", "O", "O", "O", "O", "O", "O", "O", "O", "O", "O", "Zr", "Zr", "Zr", "Zr", "Zr", "Zr", "O", "O", "O", "O", "O", "O", "Sr", "Sr", "Sr", "Sr", "Sr", "Sr", "O", "O", "O", "O", "O", "O", "O", "O", "O", "O", "O", "O", "Zr", "Zr", "Zr", "Zr", "Zr", "Zr", "O", "O", "O", "O", "O", "O", "Cr", "Cr", "Cr", "Cr", "Cr", "Cr", "Cr", "Cr", "Cr", "Cr", "Cr", "Cr", "Cr", "Cr", "Cr", "Cr", "Cr", "Cr", "Cr", "Cr", "Cr", "Cr", "Cr", "Cr", "Cr", "Cr", "Cr", "Cr", "Cr", "Cr", "Cr", "Cr", "Cr", "Cr", "Cr", "Cr", "Cr", "Cr", "Cr", "Cr", "Cr", "Cr", "Cr", "Cr", "Cr", "Cr", "Cr", "Cr", "Cr", "Cr", "Cr", "Cr", "Cr", "Cr", "Cr", "Cr", "Cr", "Cr", "Cr", "Cr", "Cr", "Cr", "Cr", "Cr"], "positions_angstrom": [[-8.565, 0.253, 5.641], [-2.788, 0.253, 5.641], [-14.341, 0.253, 5.641], [-11.652, 3.165, 5.641], [-5.876, 3.165, 5.641], [-0.1, 3.165, 5.641], [-8.253, 2.742, 5.5], [-2.477, 2.742, 5.5], [-14.029, 2.742, 5.5], [-6.187, 5.655, 5.5], [-0.411, 5.655, 5.5], [-11.963, 5.655, 5.5], [-9.859, 4.632, 7.201], [-4.083, 4.632, 7.201], [-15.635, 4.632, 7.201], [-10.357, 1.72, 7.201], [-4.581, 1.72, 7.201], [-16.133, 1.72, 7.201], [-8.67, 2.943, 7.485], [-2.894, 2.943, 7.485], [-14.446, 2.943, 7.485], [-11.546, 0.031, 7.485], [-5.77, 0.031, 7.485], [-17.322, 0.031, 7.485], [-7.43, 1.245, 7.846], [-1.654, 1.245, 7.846], [-13.206, 1.245, 7.846], [-7.01, 4.157, 7.846], [-1.234, 4.157, 7.846], [-12.786, 4.157, 7.846], [-8.596, 5.666, 9.492], [-2.905, 5.658, 9.618], [-14.373, 5.675, 9.625], [-5.712, 2.773, 9.604], [-0.064, 2.756, 9.512], [-11.658, 2.682, 9.552], [-9.281, 3.052, 9.606], [-3.29, 2.992, 9.574], [-14.895, 2.9, 9.635], [-11.063, 0.132, 9.644], [-5.328, 0.048, 9.554], [-16.769, 0.162, 9.571], [-7.205, 4.279, 10.958], [-1.288, 4.284, 11.136], [-12.821, 4.207, 11.104], [-7.308, 1.391, 11.01], [-1.462, 1.361, 10.978], [-13.093, 1.298, 11.381], [-11.574, 5.751, 11.632], [-5.858, 5.724, 11.571], [-17.387, 5.798, 11.517], [-8.55, 2.854, 11.512], [-2.806, 2.797, 11.605], [-14.395, 2.969, 11.637], [-10.098, 1.554, 12.231], [-4.334, 1.353, 11.855], [-16.166, 1.814, 12.486], [-9.953, 4.504, 12.529], [-4.338, 4.266, 11.861], [-15.566, 4.764, 11.866], [-15.211, 5.29, 13.843], [-10.934, 5.269, 14.232], [-6.587, 5.527, 14.282], [-19.547, 5.534, 14.143], [-15.226, 8.224, 14.207], [-10.957, 8.23, 13.907], [-6.611, 8.442, 14.145], [-19.584, 8.429, 14.325], [-17.449, 7.042, 14.101], [-13.076, 6.839, 14.092], [-8.714, 6.94, 14.041], [-4.39, 7.049, 13.871], [-17.484, 4.004, 14.158], [-13.079, 3.921, 14.198], [-8.681, 4.12, 14.114], [-4.423, 4.12, 13.867], [-17.402, 5.472, 16.174], [-13.098, 5.445, 16.193], [-8.761, 5.476, 16.215], [-4.417, 5.499, 16.169], [-17.407, 8.378, 16.238], [-13.085, 8.343, 16.203], [-8.769, 8.386, 16.162], [-4.437, 8.408, 16.178], [-15.253, 6.876, 16.188], [-10.924, 6.906, 16.169], [-6.583, 6.96, 16.207], [-19.594, 6.929, 16.217], [-15.255, 3.988, 16.181], [-10.919, 3.97, 16.216], [-6.576, 4.025, 16.21], [-19.612, 4.048, 16.227], [-15.255, 5.467, 18.275], [-10.923, 5.467, 18.275], [-6.591, 5.467, 18.275], [-19.587, 5.467, 18.275], [-15.255, 8.379, 18.275], [-10.923, 8.379, 18.275], [-6.591, 8.379, 18.275], [-19.587, 8.379, 18.275], [-17.421, 6.923, 18.275], [-13.089, 6.923, 18.275], [-8.757, 6.923, 18.275], [-4.425, 6.923, 18.275], [-17.421, 4.011, 18.275], [-13.089, 4.011, 18.275], [-8.757, 4.011, 18.275], [-4.425, 4.011, 18.275], [-17.421, 5.467, 20.357], [-13.089, 5.467, 20.357], [-8.757, 5.467, 20.357], [-4.425, 5.467, 20.357], [-17.421, 8.379, 20.357], [-13.089, 8.379, 20.357], [-8.757, 8.379, 20.357], [-4.425, 8.379, 20.357], [-15.255, 6.923, 20.357], [-10.923, 6.923, 20.357], [-6.591, 6.923, 20.357], [-19.587, 6.923, 20.357], [-15.255, 4.011, 20.357], [-10.923, 4.011, 20.357], [-6.591, 4.011, 20.357], [-19.587, 4.011, 20.357]]}, "notes_on_the_results": {"warnings": ["The ceramic's top, from which the height is taken, is at its highest O, and 0.65 Å above the bare face's. Of the atoms in its outer 1 Å, 3 of 12 O have risen by 0.43 to 0.65 Å, 2 of 6 Zr have risen by 0.10 to 0.11 Å and 5 of 12 O have sunk by 0.18 to 0.34 Å. The rest have kept their heights within 0.1 Å."]}, "run_times": ["search of a film's placings with PET-MAD (124 atoms): 123 s on 16 vCPUs (AMD EPYC).", "r²SCAN+rVV10 relaxation of a slab in our DFT code (124 atoms): 1,439 s on 60 vCPUs (AMD EPYC).", "r²SCAN+rVV10 relaxation of a slab in our DFT code, 5 runs (60 to 64 atoms): 53 to 426 s each on 16 vCPUs (AMD EPYC, Intel Xeon).", "r²SCAN+rVV10 levels of a slab in our DFT code (124 atoms): 150 s on 60 vCPUs (Intel Xeon)."]}